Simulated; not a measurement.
{"material": "amorphous SiO₂/largely crystalline HfO₂ with an oxide layer of 50% Mg and 50% Po, at 10.9×10¹⁴ cations/cm²", "family": "thinner and thicker dipole layers between amorphous silica and largely crystalline hafnia", "design": {"dopant": "Mg", "codopant": "Po", "share": 50, "cations": 12}, "added_cations_1e14_per_cm2": {"Mg": 5.44, "Po": 5.44}, "method": "Learned potentials made this structure. NEP89 quenched the two films, and PET-MAD relaxed them, and then, with every mass set to 25 u, melted the middle of the stack at 5000 K, held it at 3200 K for 4.5 ps, cooled it to 1400 K in 9 ps and then to 100 K, and relaxed it. r²SCAN at 500 eV (PAW, Γ point, dipole correction) then relaxed it for up to 12 steps, towards 0.12 eV/Å. Atoms tagged 0 stayed where the potentials put them, and those tagged 2 moved as one body. The undoped stacks' and crystalline oxides' values were calculated beforehand in the DFT code, with the same PAW files. A threshold shift is the vacuum step of a blank, which is the same stack with a layer of HfO₂, less this stack's. The blank's layer has as many cations as this one. What HSE06 adds to the blank is taken from a blank with eight. No cell was tested for whether bonds still join the silica to the hafnia.", "check_against_measurements": "At this dose the method failed its check. With La, Al and Y, mean shifts from the blank were 0.37 V off, where predicting no shift gives 0.29, though the three came out in the measured order. From the stack with no layer, which wasn't the check's zero, they were 0.20 V off. The measured values were interpolated or scaled from other doses, and the other elements and quantities are unchecked at this one. Measured with Mg alone, in other stacks: −0.2 V (Ritzenthaler et al., ICICDT 2015) and −0.5 V (Sato et al., VLSI Symposium 2008), both at unknown doses. No measured shift was compared for Po.", "limits": "There is no silicon channel, gate metal or fixed charge, and the layer was put at the interface by hand. The potentials have no explicit long-range electrostatics. PET-MAD's energies favour large dipoles more than r²SCAN's do, so it probably exaggerates differences between layers. The slab's free faces can set its gap. The melt's height is fixed by an assumed volume for each oxide, which the added thickness mostly repeats.", "note": "This is one small glass. Its step scatters from glass to glass by 0.6 to 1.2 V, depending on the layer, so only the mean of many is a prediction. A state's shares are as the DFT code divides it among the atoms, and another division would give other shares.", "zero_of_the_shifts": "The blank only adds HfO₂ to HfO₂, which should shift nothing, yet its vacuum step lies 0.41 ± 0.05 V from that of the stack with no layer, for an unknown cause. So the zero of these shifts is unsure by about that much, and those from the blank were mostly more negative than the measured ones.", "threshold_shift_of_all_cells_V": {"mean": -0.661, "standard_error": 0.072, "cells": 127, "mean_from_the_stack_with_no_layer": -0.252}, "r2SCAN": {"vacuum_step_hafnia_less_silica_eV": -0.8, "slab_gap_eV": 2.947, "highest_filled_state_shares": {"O": 0.94, "Si": 0.03, "Hf": 0.01, "Po": 0.0, "Mg": 0.01}, "lowest_empty_state_shares": {"O": 0.49, "Si": 0.01, "Hf": 0.03, "Po": 0.46, "Mg": 0.01}, "threshold_shift_V": -1.116, "largest_force_left_eV_per_angstrom": 0.198, "dopants": {"Mg": {"effective_coordination_number": 4.32, "oxygen_bond_angstrom": 2.025, "share_of_its_oxygens_on_Si": 0.58, "share_of_its_oxygens_on_Hf": 0.65}, "Po": {"effective_coordination_number": 4.07, "oxygen_bond_angstrom": 2.132, "share_of_its_oxygens_on_Si": 0.38, "share_of_its_oxygens_on_Hf": 0.54}}, "Si_O_Si_bridges": 38, "oxygens_on_one_Si": 20, "O_O_bonds": 0}, "structure_from_the_learned_potentials": {"cell_angstrom": [10.5, 10.5, 30.0], "elements": "O Si Si Si O O O Si O O O Si Si O Si O Si Si Si O Si O O Si O O O Si Si O O O O O Si O O Si O O Si O O O O Si O O Si O O O O Si O Si O O O Si Si O O Si O O O O O O O O O O O O O O O Hf O O O Hf O O O Hf O O Hf O Hf O O O O Hf O O O Hf O O Hf O O Hf Hf Hf O O O Hf O Hf O O O O O Hf Hf Hf Hf O O O Hf Hf O O Hf O O O Hf Hf Hf O Hf O O O O Po O Po O Mg O Po Mg O O Mg O Mg O Po O Po O Mg O O Po O Mg O O O O O", "tags": "001111000001101110010001101001100011101001111100110101001111100011011110122121111112121212212111211222211221211221212212121221111222122211212221111111111111111111111111111111", "positions_angstrom": [[3.377, 3.662, 5.945], [4.443, 4.417, 6.929], [6.874, 6.172, 9.147], [6.222, 9.858, 15.796], [10.213, 6.048, 11.648], [1.873, 7.311, 12.523], [4.053, 10.207, 8.394], [3.452, 9.07, 7.391], [10.32, 10.194, 5.758], [0.429, 7.787, 7.042], [9.6, 4.135, 7.256], [8.25, 1.674, 15.46], [5.132, 0.511, 9.398], [0.727, 4.237, 5.301], [2.088, 3.53, 14.959], [8.023, 6.957, 12.923], [1.005, 8.178, 11.397], [1.226, 7.245, 8.39], [0.24, 4.218, 8.375], [2.255, 9.314, 14.364], [5.361, 7.169, 6.873], [0.87, 9.965, 8.213], [9.397, 2.346, 5.268], [8.63, 6.098, 11.634], [0.127, 0.604, 12.62], [4.699, 8.564, 6.486], [0.792, 1.251, 10.075], [9.644, 3.925, 5.669], [10.428, 0.563, 8.888], [1.731, 10.391, 16.963], [9.159, 10.373, 9.629], [4.219, 6.012, 6.806], [7.773, 5.666, 7.901], [6.551, 6.678, 5.881], [4.051, 1.868, 11.812], [6.022, 9.248, 17.299], [10.05, 3.744, 9.744], [0.819, 9.331, 6.713], [5.768, 6.079, 14.333], [2.749, 7.837, 8.228], [1.814, 3.294, 6.148], [7.814, 6.736, 10.337], [2.594, 4.486, 13.767], [5.55, 2.057, 9.018], [2.993, 3.891, 16.237], [3.0, 8.036, 13.612], [6.019, 4.172, 6.536], [0.948, 5.666, 8.486], [1.326, 0.616, 11.481], [10.432, 3.307, 12.295], [9.992, 1.498, 7.635], [8.187, 4.479, 11.586], [1.41, 1.772, 5.737], [5.119, 3.533, 9.589], [2.364, 9.515, 6.262], [7.235, 5.285, 6.391], [1.835, 9.604, 11.299], [4.454, 0.587, 10.875], [0.826, 7.721, 9.873], [9.302, 3.33, 11.14], [7.945, 0.398, 10.574], [4.112, 3.984, 8.453], [5.928, 7.349, 8.401], [10.37, 1.303, 6.054], [6.115, 4.819, 9.728], [4.939, 1.894, 13.144], [1.483, 3.366, 7.746], [4.305, 8.37, 12.797], [6.628, 10.427, 9.7], [8.341, 1.986, 10.877], [7.075, 8.981, 14.665], [8.346, 4.826, 5.275], [2.101, 1.926, 14.659], [3.286, 5.341, 22.915], [10.285, 0.09, 22.912], [7.154, 1.038, 19.096], [6.785, 7.868, 22.725], [5.062, 3.992, 20.876], [3.243, 4.109, 18.994], [3.308, 8.045, 20.555], [4.973, 6.714, 21.1], [8.547, 1.553, 21.174], [9.609, 0.907, 15.032], [10.286, 3.867, 24.3], [1.581, 6.704, 21.069], [8.534, 2.573, 24.672], [8.538, 2.802, 16.564], [1.536, 1.203, 23.194], [1.475, 1.405, 20.98], [5.035, 7.825, 24.68], [3.286, 3.865, 24.297], [5.067, 5.58, 17.218], [5.037, 1.202, 23.194], [8.399, 5.332, 17.302], [0.228, 3.72, 18.626], [3.098, 1.529, 19.044], [3.284, 2.614, 22.711], [10.332, 7.899, 20.55], [5.004, 1.45, 20.994], [1.539, 5.013, 24.731], [3.286, 0.087, 22.909], [8.536, 6.459, 23.212], [1.535, 2.573, 24.665], [5.927, 3.453, 18.601], [3.018, 0.355, 15.506], [8.536, 10.27, 24.728], [10.286, 5.343, 22.919], [6.778, 7.816, 20.646], [10.285, 9.122, 24.307], [4.225, 5.449, 15.507], [3.129, 7.016, 14.904], [5.036, 2.572, 24.666], [10.278, 2.618, 22.713], [10.064, 4.38, 16.906], [5.036, 5.012, 24.73], [1.545, 5.337, 19.369], [10.277, 7.87, 22.726], [8.533, 7.826, 24.687], [0.93, 5.914, 17.114], [6.784, 2.616, 22.712], [10.273, 6.347, 19.365], [8.535, 1.206, 23.197], [6.758, 2.647, 20.493], [5.038, 6.454, 23.208], [6.787, 3.865, 24.3], [8.555, 6.807, 21.156], [3.229, 9.352, 18.892], [5.577, 3.64, 15.429], [1.574, 0.112, 19.214], [3.286, 9.121, 24.304], [6.788, 5.341, 22.917], [1.537, 10.268, 24.725], [10.157, 2.699, 20.529], [5.035, 10.268, 24.726], [1.533, 7.826, 24.679], [8.538, 5.014, 24.732], [4.968, 5.345, 19.325], [3.267, 2.816, 20.643], [6.786, 9.12, 24.306], [4.302, 1.126, 16.845], [1.536, 6.456, 23.208], [6.787, 0.088, 22.912], [3.283, 7.866, 22.723], [8.442, 3.849, 20.214], [8.46, 9.054, 20.007], [7.65, 6.605, 14.929], [10.166, 1.045, 19.095], [8.642, 10.339, 18.406], [2.457, 1.646, 12.02], [8.477, 5.598, 19.356], [10.026, 8.576, 11.922], [1.065, 8.109, 16.66], [1.068, 5.087, 12.592], [7.684, 10.17, 12.052], [4.898, 10.098, 14.901], [4.048, 2.921, 17.604], [7.171, 0.66, 16.114], [6.904, 4.018, 16.995], [6.715, 6.439, 19.249], [4.934, 0.096, 18.755], [1.441, 3.956, 20.847], [9.306, 9.634, 13.496], [4.37, 3.271, 11.006], [5.762, 9.522, 13.085], [8.07, 4.643, 14.56], [0.194, 8.895, 18.507], [6.383, 3.619, 13.575], [7.673, 2.102, 13.983], [0.142, 2.142, 13.861], [5.252, 9.093, 20.336], [9.93, 8.235, 15.511], [1.5, 9.199, 20.692], [3.238, 6.608, 19.156], [0.467, 3.735, 15.147]]}, "structure_after_r2SCAN": {"cell_angstrom": [10.5, 10.5, 30.0], "elements": "O Si Si Si O O O Si O O O Si Si O Si O Si Si Si O Si O O Si O O O Si Si O O O O O Si O O Si O O Si O O O O Si O O Si O O O O Si O Si O O O Si Si O O Si O O O O O O O O O O O O O O O Hf O O O Hf O O O Hf O O Hf O Hf O O O O Hf O O O Hf O O Hf O O Hf Hf Hf O O O Hf O Hf O O O O O Hf Hf Hf Hf O O O Hf Hf O O Hf O O O Hf Hf Hf O Hf O O O O Po O Po O Mg O Po Mg O O Mg O Mg O Po O Po O Mg O O Po O Mg O O O O O", "tags": "001111000001101110010001101001100011101001111100110101001111100011011110122121111112121212212111211222211221211221212212121221111222122211212221111111111111111111111111111111", "positions_angstrom": [[3.377, 3.662, 5.945], [4.443, 4.417, 6.929], [6.85, 6.172, 9.132], [5.918, 9.906, 15.692], [10.098, 6.104, 11.594], [1.72, 7.312, 12.443], [4.053, 10.207, 8.394], [3.452, 9.07, 7.391], [10.32, 10.194, 5.758], [0.429, 7.787, 7.042], [9.6, 4.135, 7.256], [7.949, 1.715, 15.344], [5.137, 0.506, 9.341], [0.727, 4.237, 5.301], [1.732, 3.553, 14.857], [7.916, 7.041, 12.896], [0.841, 8.201, 11.353], [1.226, 7.245, 8.39], [0.24, 4.218, 8.375], [1.882, 9.329, 14.26], [5.361, 7.169, 6.873], [0.87, 9.965, 8.213], [9.397, 2.346, 5.268], [8.523, 6.163, 11.62], [-0.037, 0.648, 12.587], [4.699, 8.564, 6.486], [0.755, 1.3, 10.068], [9.644, 3.925, 5.669], [10.428, 0.563, 8.888], [1.244, 10.402, 16.809], [9.155, 10.39, 9.63], [4.219, 6.012, 6.806], [7.773, 5.666, 7.901], [6.551, 6.678, 5.881], [4.019, 1.78, 11.762], [6.025, 9.325, 17.202], [10.0, 3.793, 9.725], [0.819, 9.331, 6.713], [5.497, 6.041, 14.054], [2.749, 7.837, 8.228], [1.814, 3.294, 6.148], [7.736, 6.785, 10.322], [2.363, 4.493, 13.693], [5.533, 2.062, 9.0], [2.621, 3.97, 16.116], [2.771, 8.136, 13.527], [6.019, 4.172, 6.536], [0.948, 5.666, 8.486], [1.204, 0.651, 11.502], [10.328, 3.341, 12.235], [9.992, 1.498, 7.635], [8.096, 4.531, 11.572], [1.41, 1.772, 5.737], [5.112, 3.526, 9.589], [2.364, 9.515, 6.262], [7.235, 5.285, 6.391], [1.665, 9.63, 11.286], [4.435, 0.526, 10.803], [0.739, 7.744, 9.827], [9.205, 3.383, 11.082], [7.903, 0.45, 10.493], [4.112, 3.984, 8.453], [5.928, 7.349, 8.401], [10.37, 1.303, 6.054], [6.102, 4.812, 9.724], [4.972, 1.633, 13.043], [1.483, 3.366, 7.746], [4.054, 8.578, 12.725], [6.637, 10.442, 9.576], [8.244, 2.057, 10.771], [6.774, 9.158, 14.467], [8.346, 4.826, 5.275], [1.736, 1.955, 14.575], [2.653, 5.407, 22.693], [9.651, 0.156, 22.69], [6.52, 1.173, 18.876], [6.151, 7.934, 22.503], [4.43, 4.058, 20.675], [2.634, 4.211, 18.801], [2.67, 8.109, 20.368], [4.337, 6.774, 20.861], [7.923, 1.634, 20.944], [9.286, 0.857, 15.05], [9.652, 3.933, 24.079], [0.963, 6.786, 20.831], [7.9, 2.639, 24.45], [8.117, 2.851, 16.466], [0.902, 1.269, 22.973], [0.87, 1.496, 20.767], [4.401, 7.891, 24.458], [2.653, 3.931, 24.076], [4.624, 5.613, 16.991], [4.404, 1.268, 22.973], [7.843, 5.443, 17.076], [-0.362, 3.813, 18.385], [2.519, 1.612, 18.874], [2.65, 2.68, 22.489], [9.694, 7.979, 20.338], [4.397, 1.475, 20.692], [0.906, 5.079, 24.51], [2.652, 0.153, 22.687], [7.902, 6.525, 22.99], [0.901, 2.639, 24.443], [5.331, 3.521, 18.428], [2.618, 0.375, 15.452], [7.902, 10.336, 24.507], [9.653, 5.409, 22.697], [6.159, 7.89, 20.436], [9.651, 9.188, 24.085], [3.895, 5.424, 15.235], [2.932, 7.082, 14.778], [4.402, 2.638, 24.445], [9.644, 2.684, 22.492], [9.523, 4.478, 16.662], [4.402, 5.078, 24.508], [0.93, 5.439, 19.131], [9.643, 7.936, 22.504], [7.899, 7.892, 24.465], [0.405, 6.001, 16.945], [6.151, 2.682, 22.49], [9.657, 6.441, 19.138], [7.901, 1.272, 22.975], [6.191, 2.773, 20.294], [4.404, 6.52, 22.986], [6.153, 3.931, 24.078], [7.925, 6.884, 20.926], [2.639, 9.467, 18.805], [5.324, 3.661, 15.181], [0.945, 0.172, 19.033], [2.652, 9.187, 24.082], [6.154, 5.407, 22.695], [0.903, 10.334, 24.504], [9.55, 2.748, 20.297], [4.401, 10.334, 24.504], [0.899, 7.892, 24.457], [7.904, 5.08, 24.511], [4.35, 5.439, 19.11], [2.592, 2.946, 20.448], [6.152, 9.186, 24.084], [3.829, 1.224, 16.752], [0.902, 6.522, 22.987], [6.153, 0.154, 22.69], [2.65, 7.932, 22.501], [7.837, 3.938, 19.962], [7.818, 9.144, 19.769], [7.252, 6.734, 14.815], [9.575, 1.123, 18.898], [7.951, 10.45, 18.2], [2.43, 1.601, 12.002], [7.874, 5.699, 19.129], [9.865, 8.604, 11.865], [0.602, 8.158, 16.556], [0.941, 5.132, 12.49], [7.571, 10.287, 11.968], [4.474, 9.988, 14.992], [3.514, 2.969, 17.507], [6.682, 0.858, 15.829], [6.396, 4.049, 16.873], [6.101, 6.503, 19.049], [4.328, 0.264, 18.818], [0.807, 4.046, 20.625], [9.056, 9.642, 13.392], [4.385, 3.218, 11.023], [5.372, 9.926, 13.002], [7.852, 4.807, 14.47], [-0.365, 8.94, 18.276], [6.308, 3.716, 13.437], [7.72, 2.294, 13.82], [-0.268, 2.172, 13.806], [4.635, 9.196, 20.271], [9.529, 8.175, 15.317], [0.83, 9.29, 20.522], [2.623, 6.725, 18.899], [0.119, 3.802, 15.016]]}, "run_times": ["melt and quench of 2 cells with the learned potential PET-MAD, 64 runs (174 atoms): 2,159 to 5,844 s each on 4 vCPUs (AMD EPYC, Intel Xeon).", "r²SCAN relaxation, 128 runs (174 atoms): 508 to 2,954 s each on 16 vCPUs (AMD EPYC, Intel Xeon).", "HSE06 single point, 4 runs (174 atoms): 959 to 1,443 s each on 16 vCPUs (AMD EPYC)."]}